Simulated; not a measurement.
{"formula": "MgO", "space_group": "Fm-3m", "property": "sound speeds, the Debye temperature, and rough estimates of the thermal conductivity", "method": {"name": "Christoffel's equation for sound, starting from the crystal as relaxed in AM05", "program": "VASP 6.6.1", "run_in": "AM05", "by_quantity": ["Debye temperature, longitudinal speed of sound, transverse speed of sound: AM05, from the elastic constants"], "in_general": "The elastic constants, from strained cells in the ground state's own method, give the speeds and the Debye temperature. Cahill's model gives the conductivity of a glass, and Slack's formula a rough one for the crystal, with no scattering calculated and the anharmonicity guessed from Poisson's ratio. In our test on 51 measured crystals, with r²SCAN's elastic constants, Slack's was typically off by a factor of 2.6, either way. The ground state's own program gives the stresses. Our own scripts fit the elastic constants to them, and apply the published formulas."}, "structure": {"cell": {"a": 4.223}, "sites": [["Mg", "4a", 0, 0, 0], ["O", "4b", 0.5, 0.5, 0.5]], "relaxed_in": "AM05", "starting_structure": "a measured one from the Crystallography Open Database"}, "values": {"longitudinal_sound_speed_of_a_polycrystal_in_km/s": 9.46, "shear_sound_speed_of_a_polycrystal_in_km/s": 5.89, "Debye_mean_of_the_sound_speeds_in_km/s": 6.47, "highest_sound_speed_in_any_direction_in_km/s": 9.87, "lowest_sound_speed_in_any_direction_in_km/s": 5.24, "acoustic_impedance_of_a_polycrystal_in_MRayl": 33.6, "Debye_temperature_from_the_elastic_constants_in_K": 912, "least_lattice_thermal_conductivity_at_300_K_by_Cahill's_model_in_W/(m_K)": 1.71, "lattice_thermal_conductivity_at_300_K_by_Slack's_formula_in_W/(m_K)": 149.4}, "notes_on_the_results": {"notes": ["Sound, from the elastic constants by VASP's AM05: in a polycrystal 9.46 km/s lengthwise and 5.89 in shear, from a bulk modulus of 154 GPa, a shear modulus of 123 GPa and a density of 3.56 g/cm³. Its acoustic impedance is 33.6 MRayl.", "The three waves' speeds in km/s are 8.94, 6.37 and 6.37 along a. Over all directions they range from 5.24 to 9.87.", "Debye temperature: 912 K, from a mean speed of 6.47 km/s, which is over the single crystal's directions and weights the slowest waves most.", "Cahill's model gives 1.71 W/(m K) at 300 K for the conductivity that its lattice would have as a glass, which is roughly the least that it could have.", "Slack's formula gives 150 W/(m K) at 300 K, for 2 atoms in the primitive cell and a Grüneisen parameter of 1.23, which is only guessed from Poisson's ratio, 0.18. No scattering of phonons was calculated."]}, "run_times": {"this_calculation": ["The learned potential PET-OMat, finite-difference Hessian to precondition DFT's relaxation, 2 runs (2 atoms): 1 s each on 4 vCPUs (AMD EPYC).", "VASP, AM05 relaxation in a fixed cell for the elastic constants, 2 runs (2 atoms, 10×10×10 k-mesh, 1 step): 9 to 10 s each on 16 vCPUs (AMD EPYC).", "Together these used 5.2 vCPU-minutes."]}}